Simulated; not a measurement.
{"what": "The least recoil energy that knocks Si(NH₂) off a surface, as in sputtering and in the ion step of plasma atomic layer etching", "surface": "Si(100)-(2×1), with one NH₂ and one H on each dimer, and every NH₂ on the same side of the row", "kick": "It's given to the group Si(NH₂), led by its Si, along the outward normal. All its atoms get the same velocity, whereas a real collision usually hits one. Of a recoil of the Si alone, only 64% would be the motion of the group as a whole, so its threshold could be quite different.", "series": "Other records change the material, its ending, the modifier, its coverage, the kicked atoms or the angle.", "method": "Born–Oppenheimer molecular dynamics in plane-wave PAW DFT, with r²SCAN in VASP, a cutoff of 400 eV and no dipole correction. It has a shifted 2×2 mesh, Gaussian smearing of 0.08 eV, whose free energy it follows, and the PAW files H, N and Si.", "search": "The kicked atoms are given one common velocity, and the rest start still, at 0 K. Velocity Verlet moves them on VASP's forces, with no thermostat and a time step that keeps each move under about 0.1 Å. As bonds stretch, the electrons are solved again from spin-polarised starts, and a lower state is taken. A trial near the threshold then goes back to about where that state became the lower. The energy that it still gains is added to the outward motion of the kicked atoms and their ligands. A trial ends once the leading atom has turned back, or has come clear, with whatever it carries, by 2.5 Å more than the covalent radii's sum and at least 4 Å, or by 0.8 Å less once it's over the whole slab and pulled by under 0.2 eV/Å. One that does neither in 1.6 ps or 700 steps, or that nears the slab's next image, counts as not leaving. One that is clear counts as leaving if it has energy to spare. That is its kinetic energy along the normal, less the binding that remains and the numerical drift of the total energy, of which a hot molecule, or one with atoms that weren't kicked, is charged only its rise's share. The binding comes from the slab and the fragment calculated apart, each neutral and as it stands. Kicks are tried until one that takes it off and one that doesn't lie within 6%. That assumes that a stronger kick never does less, which can fail where the atom runs into others or can take them with it. Where that seemed likely, a weaker kick was tried too.", "limits": "This is one site and one direction, and counts only the first flight. What leaves is taken to be neutral, and the electrons stay in their lowest state that was found. Their total spin is free to change, which a real flight may be too quick for, and would then cost more. There are no vibrations, which would spread the threshold, and no spin–orbit coupling, which would lower it for a heavy open-shell atom. It isn't the ion energy at which sputtering begins, since an ion passes on only part of its energy, and that has to be turned outwards.", "check_against_measurements": "Three thresholds in r²SCAN were checked against electron-beam damage. A threshold's largest part is the energy to free an atom, which was checked by 24 elements' cohesive energies, without zero-point or spin–orbit terms. In r²SCAN those are a mean of 0.36 eV (6%) off, and the differences between elements 0.51 eV (25%), of which 94% have the right sign. The three thresholds meet the marks that were set beforehand, but those differences miss theirs, of 20%, so a comparison between elemental solids is rough. Si's own cohesive energy is 4.67 eV, 0.2% over its sublimation enthalpy at 298 K (CODATA, 1989). Its bonds to other elements weren't checked.", "slab": "H₂₈N₄Si₅₆, over 118 Å². The slab was cut from the bulk crystal, with 7 atomic layers and an H-capped back. The lowest 2 layers and their H are held. The top's arrangement is the lowest in DFT of several that annealing with the learned potential PET-MAD-S proposed. Its lattice is r²SCAN+rVV10's, from our DFT code. Its free atoms were relaxed in r²SCAN in VASP, to a largest force of 0.03 eV/Å.", "threshold_in_r²SCAN": {"eV": 8.28, "between_eV": [8.057, 8.5], "found": "as the middle of those two kicks, to within 2.7%", "the_Si_leaves_just_above_it_as": "Si(NH₂)", "ratio_to_the_frozen_removal_energy": 1.34, "note": "After a kick of 8.057 eV, Si(NH₂) turns back, with any bonds to the slab stretched far or broken. It then still has 1.2 eV of sideways motion, and wasn't followed further, so it might bounce off, and a kick under this threshold remove it in the end."}, "the_kicked_atoms": {"about": "In r²SCAN, before the kick. Bonds are judged by distance, up to 1.25 times the covalent radii's sum, but none is counted between a compound's cations, and only one for an H on a non-metal. Bader's charges scatter by about 0.1 e between like atoms, and divide a bond between the host's own atoms unreliably.", "kicked_mass_Da": 44.1, "depth_of_the_Si_under_the_highest_atom_Å": 2.25, "bonds_to_the_rest_Å": {"Si–Si": [2.36, 2.37, 2.42]}, "bonds_within_the_group_Å": {"Si–N": [1.74], "N–H": [1.02, 1.02]}, "Bader_charges_e": {"the_kicked_Si": 0.86, "the_whole_group": 0.11, "mean_of_the_atoms_that_hold_it": {"Si": 0.17}}, "the_slab's_gap_on_these_k_points_eV": 1.55}, "frozen_removal_energy": {"about": "The energy to take the kicked atoms far away with every atom frozen, theirs and the slab's, as single points on the r²SCAN structure. The slab and the free atoms are each neutral, and each the lowest that a few starting spins led to. The other methods start from r²SCAN's electronic states, and only rVV10 has long-range dispersion. Nothing relaxes, so it's more than a desorption energy.", "eV": {"r²SCAN": 6.19, "r²SCAN+rVV10": 6.41, "PBEsol": 6.18, "RPBE": 5.42, "HSE06": 6.28}, "the_methods": "agree that it costs energy", "spread_eV": 0.99, "spread_%_of_r²SCAN's": 16.0, "moments_in_r²SCAN_μB": {"free Si(NH₂)": 1, "the slab that is left": 1.0}}, "trials_in_r²SCAN": [{"kick_eV": 8.057, "outcome": "the Si turned back, while still moving fast sideways", "after_fs": 190, "steps_calculated": 133, "highest_rise_of_the_group's_centre_Å": 3.58, "gained_by_changes_of_spin_state_eV": 0.03, "drift_of_the_total_energy_%_of_the_kick": 0.4}, {"kick_eV": 8.5, "outcome": "Si(NH₂) leaves", "after_fs": 154, "steps_calculated": 123, "highest_rise_of_the_group's_centre_Å": 4.23, "kinetic_energy_along_the_normal_eV": 0.41, "binding_that_remains_eV": 0.13, "spare_eV": 0.23, "gained_by_changes_of_spin_state_eV": 0.09, "drift_of_the_total_energy_%_of_the_kick": 1.6}, {"kick_eV": 8.967, "outcome": "Si(NH₂) leaves", "after_fs": 127, "steps_calculated": 92, "highest_rise_of_the_group's_centre_Å": 4.22, "kinetic_energy_along_the_normal_eV": 0.98, "binding_that_remains_eV": 0.15, "spare_eV": 0.83, "gained_by_changes_of_spin_state_eV": 0.03, "drift_of_the_total_energy_%_of_the_kick": 0.1}], "the_slowest_flight_that_left": {"about": "In r²SCAN, after the kick of 8.5 eV. The rise, the kinetic energy and the pull are along the normal, for the centre of mass of the kicked atoms with any ligands that hung on them, less any that have broken away. Their moment is that within the PAW spheres, which hold only part of it.", "columns": ["fs", "rise_Å", "kinetic_energy_eV", "the_cell's_potential_energy_eV", "pull_back_eV_per_Å", "moment_μB"], "rows": [[8.71, 0.52, 7.51, 0.98, 3.46, 0.0], [17.71, 1.0, 5.5, 2.78, 4.59, 0.0], [29.71, 1.52, 3.27, 4.76, 3.12, 0.18], [44.71, 2.03, 2.17, 5.53, 0.92, 0.0], [62.31, 2.54, 1.67, 5.59, 1.13, 0.0], [82.21, 3.03, 1.14, 6.12, 1.01, 0.0], [107.12, 3.52, 0.71, 6.5, 0.68, 0.16], [137.97, 4.0, 0.47, 6.69, 0.32, 0.24]], "hardest_pull_eV_per_Å": 4.61, "at_a_rise_of_Å": 1.14, "as_Si(NH₂)_comes_clear": {"angle_from_the_normal_deg": 50, "kinetic_energy_of_its_sideways_motion_eV": 0.56, "kinetic_energy_of_its_rotation_and_vibration_eV": 0.17, "kinetic_energy_of_the_slab_eV": 0.66, "largest_move_of_an_atom_of_the_slab_Å": 1.05}}, "tests_of_the_method": {"The frozen removal energy in r²SCAN on a Γ-centred 3×3 mesh": {"eV": 6.19, "difference_eV": 0.0, "difference_%": -0.1}}, "structure": {"about": "In Å, with atoms counted from 0.", "cell": [[10.872, 0.0, 0.0], [0.0, 10.872, 0.0], [0.0, 0.0, 25.2]], "symbols": ["Si", "Si", "Si", "Si", "Si", "Si", "Si", "Si", "Si", "Si", "Si", "Si", "Si", "Si", "Si", "Si", "Si", "Si", "Si", "Si", "Si", "Si", "Si", "Si", "Si", "Si", "Si", "Si", "Si", "Si", "Si", "Si", "Si", "Si", "Si", "Si", "Si", "Si", "Si", "Si", "Si", "Si", "Si", "Si", "Si", "Si", "Si", "Si", "Si", "Si", "Si", "Si", "Si", "Si", "Si", "Si", "H", "H", "H", "H", "H", "H", "H", "H", "H", "H", "H", "H", "H", "H", "H", "H", "N", "H", "H", "N", "H", "H", "H", "H", "H", "H", "N", "H", "H", "N", "H", "H"], "positions": [[5.436, 5.436, 2.928], [8.154, 8.154, 2.928], [5.436, 0.0, 2.928], [8.154, 2.718, 2.928], [0.0, 5.436, 2.928], [2.718, 8.154, 2.928], [0.0, 0.0, 2.928], [2.718, 2.718, 2.928], [9.513, 6.795, 4.287], [1.359, 9.513, 4.287], [9.513, 1.359, 4.287], [1.359, 4.077, 4.287], [4.077, 6.795, 4.287], [6.795, 9.513, 4.287], [4.077, 1.359, 4.287], [6.795, 4.077, 4.287], [8.176, 5.413, 5.643], [0.022, 8.131, 5.643], [8.131, 0.023, 5.643], [10.849, 2.74, 5.643], [2.696, 5.459, 5.644], [5.413, 8.176, 5.643], [2.74, 10.849, 5.643], [5.458, 2.696, 5.643], [1.358, 6.795, 7.082], [4.076, 9.512, 7.082], [1.36, 1.359, 6.919], [4.077, 4.077, 6.92], [6.795, 6.795, 6.92], [9.513, 9.512, 6.919], [6.794, 1.359, 7.082], [9.512, 4.077, 7.082], [0.006, 5.429, 8.481], [2.724, 8.147, 8.481], [0.004, 10.868, 8.237], [2.722, 2.715, 8.238], [5.439, 5.433, 8.237], [8.157, 8.151, 8.238], [5.441, 10.864, 8.481], [8.159, 2.711, 8.481], [4.17, 6.729, 9.728], [6.888, 9.447, 9.728], [4.007, 1.428, 9.724], [6.725, 4.145, 9.725], [9.443, 6.863, 9.725], [1.289, 9.581, 9.725], [9.606, 1.293, 9.727], [1.452, 4.011, 9.728], [3.241, 4.953, 10.969], [5.959, 7.672, 10.969], [2.209, 0.505, 10.937], [4.927, 3.223, 10.938], [7.645, 5.941, 10.937], [10.362, 8.66, 10.938], [8.677, 10.39, 10.969], [0.524, 2.235, 10.969], [4.63, 4.63, 2.006], [6.242, 6.242, 2.006], [7.348, 7.348, 2.006], [8.959, 8.959, 2.006], [4.632, 10.068, 2.0], [6.239, 0.804, 2.0], [7.35, 1.914, 2.0], [8.957, 3.522, 2.0], [0.804, 6.239, 2.0], [10.068, 4.632, 2.0], [3.522, 8.957, 2.0], [1.914, 7.35, 2.0], [0.806, 0.806, 2.006], [10.066, 10.066, 2.006], [1.912, 1.912, 2.006], [3.524, 3.524, 2.006], [2.931, 5.445, 12.612], [2.521, 4.74, 13.219], [2.427, 6.318, 12.734], [5.651, 8.163, 12.612], [5.144, 9.035, 12.735], [5.244, 7.457, 13.22], [2.589, 0.128, 12.335], [5.307, 2.845, 12.335], [8.024, 5.564, 12.335], [10.741, 8.282, 12.335], [8.369, 0.014, 12.611], [7.96, 10.183, 13.221], [7.866, 0.888, 12.73], [0.216, 2.725, 12.612], [10.679, 2.018, 13.218], [10.578, 3.595, 12.735]], "held_atoms": [0, 1, 2, 3, 4, 5, 6, 7, 8, 9, 10, 11, 12, 13, 14, 15, 56, 57, 58, 59, 60, 61, 62, 63, 64, 65, 66, 67, 68, 69, 70, 71], "kicked_atoms": [48, 72, 73, 74], "direction_of_the_kick": [0, 0, 1], "moves_of_over_0.2_Å_by_the_end_of_the_trial_at_8.5_eV": {"Si 35": [0.11, 0.11, 0.24], "Si 36": [-0.13, -0.09, 0.26], "Si 40": [-0.41, -0.24, 0.11], "Si 42": [0.12, 0.0, 0.34], "Si 43": [0.03, -0.1, 0.32], "Si 46": [0.06, 0.16, 0.1], "Si 47": [0.22, 0.38, 0.05], "Si 48": [0.46, -0.32, 4.52], "Si 49": [-0.2, -0.14, 0.06], "Si 50": [-0.06, 0.13, 0.14], "Si 51": [0.35, -0.34, 0.53], "Si 55": [0.15, 0.26, 0.08], "N 72": [1.69, -2.08, 3.72], "H 73": [1.98, -2.33, 2.77], "H 74": [2.23, -2.96, 4.61], "N 75": [0.2, -0.07, 0.08], "H 76": [0.23, -0.06, 0.18], "H 77": [0.41, -0.03, 0.21], "H 78": [-0.27, 0.13, 0.19], "H 79": [0.72, -0.74, 0.17], "H 80": [-0.11, 0.25, 0.18], "H 81": [-0.15, 0.15, 0.06], "H 86": [0.29, -0.15, 0.04], "H 87": [-0.18, -0.2, 0.22]}}, "run_times": ["r²SCAN relaxation in VASP (88 atoms): 232 s on 32 vCPUs (AMD EPYC).", "single point in VASP (r²SCAN), 7 runs (84 to 88 atoms): 109 to 733 s each on 32 vCPUs (AMD EPYC, Intel Xeon).", "single points of a free atom or molecule in VASP, in several spin states (r²SCAN), 4 runs (4 atoms): 42 to 53 s each on 16 vCPUs (AMD EPYC, Intel Xeon).", "a leg of a r²SCAN trajectory in VASP, 12 runs (88 atoms): 510 to 5,044 s each on 32 vCPUs (AMD EPYC, Intel Xeon).", "single points in VASP (r²SCAN, r²SCAN+rVV10, PBEsol, RPBE), 2 runs (84 to 88 atoms): 151 to 629 s each on 32 vCPUs (AMD EPYC, Intel Xeon).", "single points of a free atom or molecule in VASP, in several spin states (r²SCAN, r²SCAN+rVV10, PBEsol, RPBE) (4 atoms): 84 s on 16 vCPUs (AMD EPYC).", "r²SCAN single point in VASP, with Bader's charges by critic2 (88 atoms): 78 s on 32 vCPUs (AMD EPYC).", "single points in VASP (r²SCAN, HSE06), 2 runs (84 to 88 atoms): 1,052 to 1,962 s each on 32 vCPUs (AMD EPYC).", "single points of a free atom or molecule in VASP, in several spin states (r²SCAN, HSE06) (4 atoms): 53 s on 16 vCPUs (Intel Xeon)."]}